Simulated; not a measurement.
{"material": "amorphous Si₅₂Sr₁₇Al₁₆Y₁₅ oxynitride with 7% N", "family": "silicate glasses and oxynitrides", "design": {"base": "Si", "second": "Al", "second_percent": 16, "third": "Sr", "third_percent": 17, "fourth": "Y", "fourth_percent": 15, "nitrogen": 7}, "nominal_atomic_percent": {"Al": 6.11, "N": 4.33, "O": 57.48, "Si": 19.86, "Sr": 6.49, "Y": 5.73}, "method": "One cell of this glass, which learned potentials quenched from the melt and DFT then relaxed. One cell's values scatter about the glass's. Springs kept the hot anions from pairing. So fast a quench leaves more disorder than a real glass has, and the composition may really crystallise or unmix. VASP then calculated the cells in r²SCAN+rVV10 at one k-point, without spin. A cell counts as relaxed if no force is over 0.15 eV/Å. A learned potential proposes how the ions follow a strain or a field, and directions in which it slides are pinned. That can leave one cell's modulus a fifth too high. The moduli are Voigt's averages, an upper bound. Neighbours are counted within 1.32 times the cation's usual distance to its three nearest anions, and their means are over the cations. The mean bond length averages each kind of bond's median. The formation energy is from the elements' crystals and molecules, whose runs had their own cutoff and k-meshes, with no correction. The electrons' responses are plain r²SCAN's. The spectrum is of independent electrons on a finer mesh, with the empty bands raised by HSE06's shift. Tauc's line is fitted where α is 30,000 to 200,000 per cm, and no gap is given where it ends well below the cells' lowest transitions. The index is at 633 nm, from ε∞ in a finite field, with that spectrum's dispersion.", "check_against_measurements": {"summary": "Against measurements on dense films and bulk glasses of oxides and oxynitrides, this method's mean error, and its root-mean-square error in a change, were: density 1% low and 5% (45 cases); Young's modulus 18% low and 21% (29 cases); index 1% high and 3% (34 cases); dielectric constant κ 3% low and 37% (76 cases); Tauc gap 13% low and 23% (31 cases, and 1 with no value). Over amorphous materials of all sorts, they were 1% high and 2% for 50 bond lengths, and 1% high and 13% for 53 coordination numbers. No formation energy or thermal conductivity was compared.", "properties": {"density": {"bar": "met", "least_change_taken_as_resolved": "12%"}, "Young's modulus": {"bar": "missed, with an error in a change of 21% (23% among films), against a bar of 11% and 64% for predicting no change", "least_change_taken_as_resolved": "26%"}, "refractive index": {"bar": "missed, with an error in a change of 4.1% among films, against a bar of 3.5% and 19% for predicting no change", "least_change_taken_as_resolved": "7%"}, "dielectric constant κ": {"bar": "missed, with an error in a change of 37% (45% among films), against a bar of 15% and 90% for predicting no change", "least_change_taken_as_resolved": "45%"}, "Tauc gap": {"bar": "missed, with an error in a change of 23%, against a bar of 9% and 39% for predicting no change", "least_change_taken_as_resolved": "26%"}, "mean bond length": {"bar": "missed, with an error in a change of 2.7% among films, against a bar of 2% and 22% for predicting no change", "least_change_taken_as_resolved": "4%"}, "mean coordination number": {"bar": "missed, with an error in a change of 13% (15% among films), against a bar of 10% and 69% for predicting no change", "least_change_taken_as_resolved": "17%"}}}, "atoms_in_the_cell": {"Al": 6, "N": 4, "O": 59, "Si": 20, "Sr": 7, "Y": 6}, "density_g_per_cm3": 3.325, "youngs_modulus_gpa": 67.237, "mean_coordination": 4.795, "mean_bond_length_angstrom": 2.035, "formation_energy_ev_per_atom": -3.104, "bulk_modulus_gpa": 53.097, "shear_modulus_gpa": 26.082, "failures": [], "structure_from_the_learned_potential": {"cubic_cell_side_angstrom": 11.297, "positions_angstrom": {"Al": [[4.539, 7.861, 7.827], [3.891, 5.047, 6.794], [3.556, 4.955, 3.678], [3.258, 1.162, 8.791], [6.897, 1.499, 1.964], [0.523, 3.41, 0.236]], "N": [[1.423, 2.482, 3.674], [2.218, 4.954, 7.76], [6.902, 7.181, 1.998], [9.117, 6.111, 5.492]], "O": [[5.992, 3.166, 9.8], [6.291, 3.171, 2.046], [0.826, 4.346, 1.75], [7.774, 4.414, 3.753], [2.011, 2.398, 8.863], [0.408, 9.372, 8.245], [1.4, 11.077, 2.272], [0.597, 7.338, 10.555], [7.665, 9.433, 8.377], [5.377, 5.324, 0.441], [11.249, 9.73, 0.461], [1.998, 8.109, 1.205], [5.302, 4.363, 7.685], [7.436, 8.197, 6.033], [10.772, 5.23, 7.614], [10.155, 10.442, 2.638], [8.308, 5.579, 8.321], [6.512, 11.29, 10.059], [4.958, 9.883, 0.306], [2.868, 8.42, 8.125], [9.488, 1.226, 9.748], [2.437, 6.323, 3.231], [2.084, 9.487, 10.32], [4.221, 6.732, 6.573], [8.951, 8.673, 4.066], [8.262, 1.449, 0.913], [4.026, 0.966, 10.342], [5.289, 9.259, 7.162], [3.379, 4.474, 5.264], [3.906, 0.237, 4.577], [6.877, 0.642, 3.491], [8.09, 6.52, 11.0], [0.878, 4.328, 10.094], [5.704, 3.106, 4.682], [4.48, 1.829, 7.72], [0.729, 10.028, 5.727], [9.549, 5.921, 1.929], [4.26, 7.259, 1.716], [5.284, 7.195, 9.293], [10.067, 8.392, 6.44], [5.447, 0.999, 1.067], [2.343, 11.107, 8.209], [5.295, 5.305, 3.178], [10.889, 1.346, 5.13], [10.812, 0.985, 0.777], [9.883, 10.968, 7.134], [6.94, 2.092, 7.501], [1.951, 2.433, 0.764], [9.1, 8.39, 1.377], [10.334, 3.913, 4.124], [0.606, 3.389, 6.198], [3.112, 8.869, 3.562], [11.247, 7.993, 3.076], [3.455, 4.312, 10.108], [10.1, 3.255, 11.277], [3.4, 3.796, 2.34], [7.094, 10.886, 6.287], [8.893, 3.824, 6.278], [0.807, 5.915, 5.435]], "Si": [[0.878, 4.943, 6.701], [2.891, 7.727, 2.487], [9.921, 8.8, 2.724], [1.904, 3.146, 2.244], [9.216, 5.258, 7.063], [2.18, 4.002, 9.167], [0.014, 10.953, 1.531], [5.701, 2.85, 8.208], [8.898, 7.812, 5.471], [5.584, 6.279, 1.76], [9.545, 1.716, 0.001], [5.216, 0.055, 11.018], [0.169, 2.778, 4.718], [10.902, 9.737, 6.868], [8.948, 4.537, 4.796], [1.957, 9.617, 8.705], [8.382, 6.857, 1.316], [6.867, 9.406, 6.974], [1.044, 8.661, 11.284], [6.26, 3.926, 3.472]], "Sr": [[11.221, 1.573, 7.838], [5.057, 10.161, 2.792], [2.21, 7.887, 5.637], [6.939, 8.827, 10.621], [8.934, 0.011, 4.665], [3.21, 6.74, 10.588], [10.216, 5.787, 10.095]], "Y": [[7.938, 0.351, 8.46], [0.054, 5.862, 3.198], [1.794, 0.164, 4.305], [5.555, 1.159, 5.537], [6.495, 5.413, 9.665], [4.527, 3.085, 0.333]]}}, "structure_relaxed_by_dft": {"cubic_cell_side_angstrom": 11.275, "positions_angstrom": {"Al": [[4.523, 7.845, 7.805], [3.888, 5.039, 6.771], [3.552, 4.949, 3.674], [3.237, 1.17, 8.78], [6.885, 1.511, 1.958], [0.538, 3.423, 0.228]], "N": [[1.431, 2.458, 3.656], [2.226, 4.966, 7.746], [6.876, 7.205, 2.008], [9.087, 6.078, 5.492]], "O": [[5.993, 3.14, 9.775], [6.26, 3.173, 2.038], [0.825, 4.338, 1.753], [7.766, 4.355, 3.749], [1.991, 2.406, 8.859], [0.398, 9.346, 8.24], [1.423, 11.059, 2.25], [0.588, 7.339, 10.512], [7.667, 9.4, 8.355], [5.37, 5.318, 0.447], [11.22, 9.737, 0.441], [1.97, 8.086, 1.199], [5.294, 4.352, 7.661], [7.397, 8.154, 6.02], [10.752, 5.193, 7.611], [10.154, 10.426, 2.643], [8.282, 5.544, 8.316], [6.486, 11.255, 10.034], [4.932, 9.85, 0.312], [2.856, 8.4, 8.1], [9.477, 1.219, 9.727], [2.436, 6.317, 3.237], [2.091, 9.479, 10.301], [4.221, 6.724, 6.54], [8.934, 8.641, 4.058], [8.245, 1.477, 0.905], [4.003, 0.961, 10.328], [5.275, 9.255, 7.172], [3.34, 4.465, 5.255], [3.918, 0.212, 4.561], [6.874, 0.663, 3.491], [8.063, 6.499, 10.997], [0.915, 4.381, 10.098], [5.651, 3.112, 4.677], [4.459, 1.827, 7.706], [0.72, 9.997, 5.719], [9.509, 5.918, 1.98], [4.237, 7.248, 1.7], [5.257, 7.177, 9.271], [10.029, 8.368, 6.435], [5.445, 0.991, 1.065], [2.333, 11.091, 8.183], [5.29, 5.312, 3.182], [10.877, 1.336, 5.142], [10.794, 1.013, 0.796], [9.856, 10.948, 7.127], [6.926, 2.075, 7.465], [1.967, 2.44, 0.744], [9.093, 8.38, 1.377], [10.326, 3.889, 4.113], [0.63, 3.383, 6.178], [3.093, 8.868, 3.55], [11.25, 7.988, 3.085], [3.489, 4.305, 10.067], [10.094, 3.27, 11.223], [3.401, 3.804, 2.33], [7.089, 10.848, 6.26], [8.889, 3.785, 6.272], [0.794, 5.92, 5.43]], "Si": [[0.886, 4.936, 6.692], [2.872, 7.719, 2.476], [9.914, 8.783, 2.725], [1.91, 3.136, 2.236], [9.195, 5.226, 7.06], [2.191, 4.011, 9.147], [0.025, 10.945, 1.527], [5.692, 2.839, 8.181], [8.865, 7.778, 5.461], [5.571, 6.281, 1.76], [9.535, 1.732, 11.271], [5.192, 0.047, 10.999], [0.188, 2.762, 4.706], [10.868, 9.711, 6.862], [8.939, 4.507, 4.789], [1.95, 9.601, 8.686], [8.355, 6.855, 1.332], [6.855, 9.377, 6.958], [1.035, 8.659, 11.254], [6.236, 3.92, 3.47]], "Sr": [[11.197, 1.579, 7.804], [5.074, 10.112, 2.786], [2.196, 7.878, 5.614], [6.89, 8.785, 10.573], [8.934, 0.011, 4.66], [3.173, 6.716, 10.552], [10.188, 5.786, 10.075]], "Y": [[7.924, 0.344, 8.448], [0.06, 5.853, 3.201], [1.808, 0.138, 4.296], [5.557, 1.148, 5.512], [6.463, 5.388, 9.653], [4.515, 3.075, 0.335]]}}, "run_times": ["melt and quench on the learned potential PET-MAD-S 1.6 (with VASP's single points, to correct its pressure), 6 runs (97 to 102 atoms): 6,257 to 7,250 s each on 4 vCPUs (AMD EPYC).", "r²SCAN+rVV10 relaxation in VASP, 6 runs (97 to 102 atoms): 404 to 1,417 s each on 16 vCPUs (AMD EPYC, Intel Xeon).", "r²SCAN response to a field in VASP, 4 runs (100 to 102 atoms): 1,062 to 1,861 s each on 16 vCPUs (AMD EPYC, Intel Xeon).", "r²SCAN+rVV10 force constants in VASP, 4 runs (100 to 102 atoms): 650 to 785 s each on 16 vCPUs (AMD EPYC).", "r²SCAN+rVV10 elastic constants in VASP, 6 runs (97 to 102 atoms): 759 to 1,596 s each on 16 vCPUs (AMD EPYC, Intel Xeon).", "HSE06 levels in VASP, 4 runs (100 to 102 atoms): 195 to 264 s each on 16 vCPUs (AMD EPYC, Intel Xeon).", "r²SCAN optical spectrum in VASP, 4 runs (100 to 102 atoms): 510 to 1,736 s each on 16 vCPUs (AMD EPYC, Intel Xeon)."]}